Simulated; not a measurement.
{"formula": "CuNiPuO6", "space_group": "P4_2nm", "property": "band gap", "method": {"name": "HSE06, without phonons or spin–orbit coupling", "program": "dft", "known_error": "We have no test on such magnets, and in our tests on four magnetic dioxides of actinides HSE06 missed the measured gap by 0.3 eV on average."}, "notes": ["The least direct gap is taken within one spin.", "HSE06 can hold up moments and open a false gap in a compound of more than divalent copper that is really a metal.", "HSE06 with spin–orbit coupling isn't set up here for magnets.", "Spin–orbit coupling, which is left out, splits a partly filled f shell, and may change this gap markedly.", "The remaining notes are on the crystal's structure and ground state.", "r²SCAN binds monovalent Cu in oxides too weakly against divalent Cu and the metal, by about 0.1 eV for each Cu atom in our test against measurement. So it makes Cu₂O unstable against CuO and Cu, though the real one is stable.", "A partly filled 5f shell has several states in r²SCAN, and a calculation can end in one that is up to 0.1 eV per atom above the lowest, with another gap and another ranking of the magnetic orders.", "r²SCAN puts the filled 5f levels of plutonium too high and the empty ones too low, which can close a gap, and then makes its magnetic order unreliable.", "r²SCAN+U can choose the wrong magnetic order, or give one to a crystal that really has none."], "caution": "The crystal's structure or ground state is in some doubt; see the notes after the results.", "structure": {"cell": {"a": 4.677, "c": 9.105}, "sites": [["Cu", "2a", 0, 0, 0], ["Ni", "2a", 0, 0, 0.3315], ["Pu", "2a", 0, 0, 0.6648], ["O", "4c", 0.1925, 0.1925, 0.1642], ["O", "4c", 0.1974, 0.1974, 0.4987], ["O", "4c", 0.195, 0.195, 0.832]], "relaxed_in": "r²SCAN+U (U = 2.4 eV on Ni)", "starting_structure": "a calculated one from the Alexandria database"}, "values": {"band_gap_eV": 0.62, "gap_type": "indirect", "valence_top_at": "Z", "conduction_bottom_at": "A", "least_direct_gap_eV": 0.99, "least_direct_gap_at": "A", "band_gap_with_spin_orbit_eV": null, "sizes_of_the_largest_moments_within_atomic_spheres_μB": {"Ni": 1.56, "Pu": 1.53, "Cu": 1.04, "O": 0.25}}, "ground_state": {"method": "r²SCAN+U", "program": "dft", "energy_above_hull_meV_per_atom": 61, "band_gap_eV": 0.0, "band_gap_with_spin_orbit_eV": 0.0, "magnetic_order": "ferrimagnetic"}, "notes_on_the_results": {"notes": ["Both edges belong to the majority spin.", "The structure was relaxed as a metal's, since r²SCAN+U leaves it no gap.", "The remaining notes are on the crystal's structure and ground state.", "The ground state's moments on plutonium are the spins alone, without the orbital moments that spin–orbit coupling brings. The real moments on plutonium, and their order, may be quite different, or they may vanish.", "The crystal comes out as a metal with its U, which suits insulators: a U favours moments, and an order of charges or orbitals that would open a gap can be missed."]}, "run_times": {"this_property": ["HSE06 single point with band energies, 3 runs (18 atoms, 64 k-points, spin-polarised): from 5.5 min to 7.7 min (both of those: bands at 1 k-point) on 16 vCPUs (Intel Xeon), summing to 20 min.", "PBEsol+U single point, 8 runs (18 atoms, 18 k-points, spin-polarised): 11 s to 2.6 min each on 4 vCPUs, summing to 5.8 min.", "PBEsol+U search for the lowest filling of the orbitals (18 atoms, 18 k-points, spin-polarised, light settings): 4.7 min on 4 vCPUs (Intel Xeon).", "Together these used 6.0 vCPU-hours."]}}